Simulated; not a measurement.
{"material": "amorphous TiZrO₄ on 4H-SiC", "family": "amorphous insulators on GaN and silicon carbide", "design": {"channel": "4H-SiC", "host": "Zr", "guest": "Ti", "share": 0.5, "nitrogen": 0}, "what": "one periodic stack of amorphous TiZrO₄ and 4H-SiC(0001), with two interfaces", "formula": "Ti16Zr16C120H24O76Si120", "method": "Quenched from the melt with the learned potential PET-MAD, and partly relaxed in r²SCAN with the channel's inner planes held. The barriers use this stack's line-up, HSE06 edges for the channel, and dielectric-dependent PBE0 edges for the vibrating glass. The channel is two mirrored halves, whose backs are capped with hydrogen and face each other across a gap.", "check_against_measurements": {"summary": "Barriers for holes were compared with 18 photoemission values from three groups, mostly of simple oxides on GaN. A change of insulator within one group's values was 0.63 eV off, against 1.03 eV for predicting no change, but among the metal oxides alone it was hardly better than predicting no change. Barriers for electrons failed the same check (1.6 eV off, no better than no change), and oxynitrides, the interface's own dipole and the other properties are unchecked.", "properties": {"barrier for holes": {"bar": "missed, with an error in a change of 0.63 eV, where 0.5 was allowed and predicting no change gives 1.03", "least_change_taken_as_resolved": "0.65 eV"}}, "failed": {"barrier for electrons": "an error in a change of 1.63 eV, against a bar of 0.50 and 1.60 for predicting no change"}}, "caveats": ["The hybrid's gaps of these glasses can miss those of real films by about 2 eV either way. Silica's is 9.9 eV against a measured 8.9 (Afanas'ev and Stesmans, 2000), and MgO's barriers on GaN are 2.3 eV for holes and 0.1 for electrons, against a measured 1.2 and 2.8 (Supardan and colleagues, 2019)."], "caution": "Some of these results are doubtful; see the notes after them.", "quench_ps": 13.8, "barriers_ev": {"electrons": -0.033, "holes": 1.932}, "r2scan_gap_at_one_k_point_ev": 1.919, "largest_force_left_ev_angstrom": 0.058, "structure_from_learned_potential": {"lattice_angstrom": [[9.228, 5.328, 0.0], [-9.228, 5.328, 0.0], [0.0, 0.0, 43.671]], "sites_fractional": [["Si", 0.0, 0.5084, 0.6286], ["Si", 0.1662, 0.8377, 0.6276], ["Si", 0.9977, 0.009, 0.6285], ["Si", 0.1668, 0.3402, 0.6282], ["Si", 0.3317, 0.672, 0.6269], ["Si", 0.3304, 0.1694, 0.6274], ["Si", 0.4951, 0.5051, 0.6274], ["Si", 0.6629, 0.8393, 0.6271], ["Si", 0.4989, 0.0071, 0.627], ["Si", 0.6639, 0.3397, 0.6278], ["Si", 0.8267, 0.6697, 0.6293], ["Si", 0.83, 0.1725, 0.6278], ["C", 0.1655, 0.6715, 0.6128], ["C", 0.3317, 0.0039, 0.6127], ["C", 0.1656, 0.1726, 0.6134], ["C", 0.3306, 0.5047, 0.6129], ["C", 0.4971, 0.839, 0.6126], ["C", 0.4973, 0.338, 0.6135], ["C", 0.6631, 0.6713, 0.6134], ["C", 0.8306, 0.0054, 0.6133], ["C", 0.6651, 0.1733, 0.6133], ["C", 0.8315, 0.5051, 0.614], ["C", 0.9968, 0.8379, 0.6152], ["C", 0.9989, 0.3387, 0.6142], ["Si", 0.1664, 0.6674, 0.5699], ["Si", 0.333, 0.0003, 0.5698], ["Si", 0.1665, 0.1677, 0.5701], ["Si", 0.3327, 0.5005, 0.5698], ["Si", 0.4994, 0.8342, 0.5697], ["Si", 0.4996, 0.3341, 0.5701], ["Si", 0.6662, 0.6674, 0.5701], ["Si", 0.8329, 0.0009, 0.5701], ["Si", 0.6665, 0.1678, 0.5699], ["Si", 0.8331, 0.501, 0.5704], ["Si", 0.9991, 0.8339, 0.5708], ["Si", 0.9999, 0.3343, 0.5704], ["C", 0.1667, 0.5, 0.5556], ["C", 0.3333, 0.8333, 0.5556], ["C", 0.1667, 1.0, 0.5556], ["C", 0.3333, 0.3333, 0.5556], ["C", 0.5, 0.6667, 0.5556], ["C", 0.5, 0.1667, 0.5556], ["C", 0.6667, 0.5, 0.5556], ["C", 0.8333, 0.8333, 0.5556], ["C", 0.6667, 1.0, 0.5556], ["C", 0.8333, 0.3333, 0.5556], ["C", 0.0, 0.6667, 0.5556], ["C", 0.0, 0.1667, 0.5556], ["Si", 0.1667, 0.5, 0.5122], ["Si", 0.3333, 0.8333, 0.5122], ["Si", 0.1667, 1.0, 0.5122], ["Si", 0.3333, 0.3333, 0.5122], ["Si", 0.5, 0.6667, 0.5122], ["Si", 0.5, 0.1667, 0.5122], ["Si", 0.6667, 0.5, 0.5122], ["Si", 0.8333, 0.8333, 0.5122], ["Si", 0.6667, 1.0, 0.5122], ["Si", 0.8333, 0.3333, 0.5122], ["Si", 0.0, 0.6667, 0.5122], ["Si", 0.0, 0.1667, 0.5122], ["C", 0.1667, 0.6667, 0.4978], ["C", 0.3333, 0.0, 0.4978], ["C", 0.1667, 0.1667, 0.4978], ["C", 0.3333, 0.5, 0.4978], ["C", 0.5, 0.8333, 0.4978], ["C", 0.5, 0.3333, 0.4978], ["C", 0.6667, 0.6667, 0.4978], ["C", 0.8333, 0.0, 0.4978], ["C", 0.6667, 0.1667, 0.4978], ["C", 0.8333, 0.5, 0.4978], ["C", 0.0, 0.8333, 0.4978], ["C", 0.0, 0.3333, 0.4978], ["Si", 0.1667, 0.6667, 0.4545], ["Si", 0.3333, 0.0, 0.4545], ["Si", 0.1667, 0.1667, 0.4545], ["Si", 0.3333, 0.5, 0.4545], ["Si", 0.5, 0.8333, 0.4545], ["Si", 0.5, 0.3333, 0.4545], ["Si", 0.6667, 0.6667, 0.4545], ["Si", 0.8333, 0.0, 0.4545], ["Si", 0.6667, 0.1667, 0.4545], ["Si", 0.8333, 0.5, 0.4545], ["Si", 0.0, 0.8333, 0.4545], ["Si", 0.0, 0.3333, 0.4545], ["C", 1.0, 0.5, 0.4403], ["C", 0.1667, 0.8333, 0.4403], ["C", 0.0, 0.0, 0.4403], ["C", 0.1667, 0.3333, 0.4403], ["C", 0.3333, 0.6667, 0.4403], ["C", 0.3333, 0.1667, 0.4403], ["C", 0.5, 0.5, 0.4403], ["C", 0.6667, 0.8333, 0.4403], ["C", 0.5, 1.0, 0.4403], ["C", 0.6667, 0.3333, 0.4403], ["C", 0.8333, 0.6667, 0.4403], ["C", 0.8333, 0.1667, 0.4403], ["Si", 1.0, 0.5, 0.3969], ["Si", 0.1667, 0.8333, 0.3969], ["Si", 0.0, 0.0, 0.3969], ["Si", 0.1667, 0.3333, 0.3969], ["Si", 0.3333, 0.6667, 0.3969], ["Si", 0.3333, 0.1667, 0.3969], ["Si", 0.5, 0.5, 0.3969], ["Si", 0.6667, 0.8333, 0.3969], ["Si", 0.5, 1.0, 0.3969], ["Si", 0.6667, 0.3333, 0.3969], ["Si", 0.8333, 0.6667, 0.3969], ["Si", 0.8333, 0.1667, 0.3969], ["C", 0.1667, 0.6667, 0.3825], ["C", 0.3333, 0.0, 0.3825], ["C", 0.1667, 0.1667, 0.3825], ["C", 0.3333, 0.5, 0.3825], ["C", 0.5, 0.8333, 0.3825], ["C", 0.5, 0.3333, 0.3825], ["C", 0.6667, 0.6667, 0.3825], ["C", 0.8333, 0.0, 0.3825], ["C", 0.6667, 0.1667, 0.3825], ["C", 0.8333, 0.5, 0.3825], ["C", 0.0, 0.8333, 0.3825], ["C", 0.0, 0.3333, 0.3825], ["H", 0.1667, 0.6667, 0.358], ["H", 0.3333, 0.0, 0.358], ["H", 0.1667, 0.1667, 0.358], ["H", 0.3333, 0.5, 0.358], ["H", 0.5, 0.8333, 0.358], ["H", 0.5, 0.3333, 0.358], ["H", 0.6667, 0.6667, 0.358], ["H", 0.8333, 0.0, 0.358], ["H", 0.6667, 0.1667, 0.358], ["H", 0.8333, 0.5, 0.358], ["H", 0.0, 0.8333, 0.358], ["H", 0.0, 0.3333, 0.358], ["Si", 0.0073, 0.5044, 0.9998], ["Si", 0.1664, 0.8311, 0.9997], ["Si", 0.9997, 0.0012, 0.9986], ["Si", 0.1711, 0.3362, 0.0013], ["Si", 0.3376, 0.6723, 0.9987], ["Si", 0.3355, 0.1633, 0.9987], ["Si", 0.5002, 0.5, 0.0006], ["Si", 0.6689, 0.8288, 0.0022], ["Si", 0.5092, 0.9992, 0.9998], ["Si", 0.6684, 0.3293, 0.9997], ["Si", 0.8301, 0.6627, 0.9981], ["Si", 0.8405, 0.1708, 0.0016], ["C", 0.1706, 0.6683, 0.0147], ["C", 0.3377, 0.9981, 0.0131], ["C", 0.1693, 0.1659, 0.0134], ["C", 0.336, 0.5042, 0.0143], ["C", 0.503, 0.8328, 0.015], ["C", 0.5014, 0.3313, 0.0135], ["C", 0.6685, 0.6632, 0.0155], ["C", 0.8354, 0.0008, 0.0145], ["C", 0.6707, 0.1665, 0.015], ["C", 0.8359, 0.4991, 0.0129], ["C", 0.9984, 0.8327, 0.0127], ["C", 0.0045, 0.337, 0.0153], ["Si", 0.1675, 0.6668, 0.0576], ["Si", 0.3342, 0.9996, 0.057], ["Si", 0.1671, 0.1661, 0.0572], ["Si", 0.3338, 0.5014, 0.0576], ["Si", 0.4999, 0.833, 0.0579], ["Si", 0.5001, 0.3328, 0.0572], ["Si", 0.6672, 0.6658, 0.058], ["Si", 0.8339, 0.0002, 0.0578], ["Si", 0.6671, 0.1666, 0.0579], ["Si", 0.8338, 0.5, 0.057], ["Si", 0.9992, 0.8331, 0.0568], ["Si", 0.0007, 0.3344, 0.0581], ["C", 0.1667, 0.5, 0.0719], ["C", 0.3333, 0.8333, 0.0719], ["C", 0.1667, 1.0, 0.0719], ["C", 0.3333, 0.3333, 0.0719], ["C", 0.5, 0.6667, 0.0719], ["C", 0.5, 0.1667, 0.0719], ["C", 0.6667, 0.5, 0.0719], ["C", 0.8333, 0.8333, 0.0719], ["C", 0.6667, 1.0, 0.0719], ["C", 0.8333, 0.3333, 0.0719], ["C", 0.0, 0.6667, 0.0719], ["C", 0.0, 0.1667, 0.0719], ["Si", 0.1667, 0.5, 0.1153], ["Si", 0.3333, 0.8333, 0.1153], ["Si", 0.1667, 1.0, 0.1153], ["Si", 0.3333, 0.3333, 0.1153], ["Si", 0.5, 0.6667, 0.1153], ["Si", 0.5, 0.1667, 0.1153], ["Si", 0.6667, 0.5, 0.1153], ["Si", 0.8333, 0.8333, 0.1153], ["Si", 0.6667, 1.0, 0.1153], ["Si", 0.8333, 0.3333, 0.1153], ["Si", 0.0, 0.6667, 0.1153], ["Si", 0.0, 0.1667, 0.1153], ["C", 0.1667, 0.6667, 0.1298], ["C", 0.3333, 0.0, 0.1298], ["C", 0.1667, 0.1667, 0.1298], ["C", 0.3333, 0.5, 0.1298], ["C", 0.5, 0.8333, 0.1298], ["C", 0.5, 0.3333, 0.1298], ["C", 0.6667, 0.6667, 0.1298], ["C", 0.8333, 0.0, 0.1298], ["C", 0.6667, 0.1667, 0.1298], ["C", 0.8333, 0.5, 0.1298], ["C", 0.0, 0.8333, 0.1298], ["C", 0.0, 0.3333, 0.1298], ["Si", 0.1667, 0.6667, 0.173], ["Si", 0.3333, 0.0, 0.173], ["Si", 0.1667, 0.1667, 0.173], ["Si", 0.3333, 0.5, 0.173], ["Si", 0.5, 0.8333, 0.173], ["Si", 0.5, 0.3333, 0.173], ["Si", 0.6667, 0.6667, 0.173], ["Si", 0.8333, 0.0, 0.173], ["Si", 0.6667, 0.1667, 0.173], ["Si", 0.8333, 0.5, 0.173], ["Si", 0.0, 0.8333, 0.173], ["Si", 0.0, 0.3333, 0.173], ["C", 1.0, 0.5, 0.1873], ["C", 0.1667, 0.8333, 0.1873], ["C", 0.0, 0.0, 0.1873], ["C", 0.1667, 0.3333, 0.1873], ["C", 0.3333, 0.6667, 0.1873], ["C", 0.3333, 0.1667, 0.1873], ["C", 0.5, 0.5, 0.1873], ["C", 0.6667, 0.8333, 0.1873], ["C", 0.5, 1.0, 0.1873], ["C", 0.6667, 0.3333, 0.1873], ["C", 0.8333, 0.6667, 0.1873], ["C", 0.8333, 0.1667, 0.1873], ["Si", 1.0, 0.5, 0.2306], ["Si", 0.1667, 0.8333, 0.2306], ["Si", 0.0, 0.0, 0.2306], ["Si", 0.1667, 0.3333, 0.2306], ["Si", 0.3333, 0.6667, 0.2306], ["Si", 0.3333, 0.1667, 0.2306], ["Si", 0.5, 0.5, 0.2306], ["Si", 0.6667, 0.8333, 0.2306], ["Si", 0.5, 1.0, 0.2306], ["Si", 0.6667, 0.3333, 0.2306], ["Si", 0.8333, 0.6667, 0.2306], ["Si", 0.8333, 0.1667, 0.2306], ["C", 0.1667, 0.6667, 0.2451], ["C", 0.3333, 0.0, 0.2451], ["C", 0.1667, 0.1667, 0.2451], ["C", 0.3333, 0.5, 0.2451], ["C", 0.5, 0.8333, 0.2451], ["C", 0.5, 0.3333, 0.2451], ["C", 0.6667, 0.6667, 0.2451], ["C", 0.8333, 0.0, 0.2451], ["C", 0.6667, 0.1667, 0.2451], ["C", 0.8333, 0.5, 0.2451], ["C", 0.0, 0.8333, 0.2451], ["C", 0.0, 0.3333, 0.2451], ["H", 0.1667, 0.6667, 0.2696], ["H", 0.3333, 0.0, 0.2696], ["H", 0.1667, 0.1667, 0.2696], ["H", 0.3333, 0.5, 0.2696], ["H", 0.5, 0.8333, 0.2696], ["H", 0.5, 0.3333, 0.2696], ["H", 0.6667, 0.6667, 0.2696], ["H", 0.8333, 0.0, 0.2696], ["H", 0.6667, 0.1667, 0.2696], ["H", 0.8333, 0.5, 0.2696], ["H", 0.0, 0.8333, 0.2696], ["H", 0.0, 0.3333, 0.2696], ["O", 0.827, 0.1821, 0.6657], ["O", 0.0277, 0.9911, 0.8969], ["Ti", 0.1346, 0.3647, 0.8721], ["Ti", 0.6924, 0.2209, 0.8201], ["O", 0.3172, 0.5082, 0.7752], ["Ti", 0.7862, 0.0779, 0.7514], ["O", 0.1675, 0.3451, 0.9642], ["O", 0.988, 0.0098, 0.9611], ["O", 0.7038, 0.3173, 0.857], ["O", 0.7346, 0.5117, 0.8939], ["O", 0.8547, 0.2361, 0.7219], ["Zr", 0.745, 0.5093, 0.7664], ["O", 0.2711, 0.9357, 0.9118], ["O", 0.0131, 0.5319, 0.6656], ["O", 0.1998, 0.2564, 0.7984], ["O", 0.6217, 0.7132, 0.9055], ["O", 0.7507, 0.9235, 0.7792], ["O", 0.324, 0.1528, 0.6646], ["O", 0.5437, 0.0039, 0.9621], ["Zr", 0.5895, 0.9126, 0.8094], ["O", 0.6292, 0.0878, 0.7731], ["O", 0.0405, 0.6347, 0.8893], ["O", 0.169, 0.4963, 0.9095], ["O", 0.9572, 0.2036, 0.7747], ["O", 0.2431, 0.5235, 0.8445], ["Ti", 0.3144, 0.4939, 0.6981], ["O", 0.7822, 0.1152, 0.8227], ["Ti", 0.1311, 0.6678, 0.6956], ["Ti", 0.864, 0.447, 0.8851], ["Zr", 0.3955, 0.4552, 0.8184], ["O", 0.463, 0.8057, 0.7701], ["O", 0.0217, 0.9591, 0.7788], ["O", 0.7983, 0.655, 0.6663], ["Ti", 0.1547, 0.1032, 0.8666], ["O", 0.8574, 0.1922, 0.9638], ["O", 0.889, 0.0046, 0.7253], ["O", 0.4762, 0.3382, 0.9144], ["Zr", 0.5218, 0.6509, 0.7569], ["Zr", 0.9906, 0.1755, 0.6952], ["O", 0.8538, 0.3344, 0.9168], ["O", 0.9958, 0.0355, 0.6651], ["O", 0.335, 0.1481, 0.9613], ["Zr", 0.9479, 0.0539, 0.8111], ["O", 0.5266, 0.6965, 0.8164], ["Ti", 0.5066, 0.8459, 0.6887], ["Ti", 0.931, 0.0423, 0.9239], ["O", 0.7555, 0.3687, 0.7928], ["O", 0.5441, 0.5432, 0.8565], ["Ti", 0.3867, 0.1342, 0.9222], ["O", 0.4726, 0.6989, 0.714], ["Ti", 0.6984, 0.1773, 0.9383], ["O", 0.1784, 0.8405, 0.6652], ["O", 0.2644, 0.9112, 0.7785], ["O", 0.4511, 0.4723, 0.7227], ["Zr", 0.4118, 0.9535, 0.8714], ["Zr", 0.6728, 0.2089, 0.6992], ["Ti", 0.1284, 0.617, 0.8501], ["O", 0.3378, 0.675, 0.6647], ["Zr", 0.0967, 0.8324, 0.8046], ["O", 0.5129, 0.0551, 0.8282], ["Ti", 0.159, 0.3275, 0.7658], ["O", 0.5519, 0.1233, 0.9087], ["O", 0.701, 0.4021, 0.7241], ["O", 0.1527, 0.9884, 0.7172], ["O", 0.6645, 0.8117, 0.9653], ["O", 0.0229, 0.623, 0.8204], ["O", 0.7286, 0.6766, 0.7323], ["O", 0.0314, 0.5152, 0.9618], ["O", 0.5541, 0.8736, 0.8586], ["O", 0.4833, 0.5025, 0.6651], ["O", 0.1881, 0.5416, 0.7145], ["Ti", 0.0514, 0.3733, 0.9385], ["O", 0.6651, 0.3045, 0.9619], ["O", 0.5057, 0.0151, 0.6651], ["O", 0.1667, 0.2893, 0.7246], ["O", 0.0127, 0.6976, 0.718], ["O", 0.033, 0.177, 0.8513], ["O", 0.2826, 0.3213, 0.868], ["O", 0.1553, 0.8139, 0.963], ["O", 0.9831, 0.4084, 0.8593], ["O", 0.3803, 0.7873, 0.9033], ["O", 0.6467, 0.845, 0.6643], ["O", 0.2463, 0.8223, 0.8449], ["O", 0.1715, 0.3486, 0.6664], ["Zr", 0.1915, 0.7196, 0.9278], ["Zr", 0.6442, 0.5238, 0.6965], ["O", 0.4649, 0.1261, 0.7186], ["O", 0.6577, 0.3425, 0.6658], ["O", 0.7375, 0.0143, 0.9186], ["O", 0.4612, 0.3139, 0.8246], ["Zr", 0.5296, 0.3512, 0.8676], ["Ti", 0.6273, 0.7467, 0.8573], ["Ti", 0.2949, 0.013, 0.6931], ["O", 0.0943, 0.9823, 0.8343], ["O", 0.5767, 0.523, 0.7827], ["O", 0.4973, 0.5013, 0.9636], ["O", 0.9248, 0.6984, 0.7743], ["Zr", 0.641, 0.5569, 0.9303], ["O", 0.3503, 0.1279, 0.8748], ["O", 0.7925, 0.8695, 0.8386], ["O", 0.0336, 0.2272, 0.9106], ["Zr", 0.957, 0.851, 0.7382], ["Zr", 0.4279, 0.9586, 0.7507], ["Zr", 0.5511, 0.8295, 0.9316], ["O", 0.323, 0.8462, 0.7108], ["O", 0.618, 0.9935, 0.718], ["O", 0.8058, 0.6424, 0.9607], ["O", 0.3484, 0.6994, 0.9608]]}, "structure_after_r2scan": {"lattice_angstrom": [[9.228, 5.328, 0.0], [-9.228, 5.328, 0.0], [0.0, 0.0, 43.671]], "sites_fractional": [["Si", 0.0007, 0.5055, 0.6282], ["Si", 0.1667, 0.8346, 0.6275], ["Si", 0.9977, 0.0051, 0.6282], ["Si", 0.1666, 0.3364, 0.6279], ["Si", 0.3319, 0.6689, 0.6267], ["Si", 0.3304, 0.1655, 0.6276], ["Si", 0.4951, 0.5016, 0.6272], ["Si", 0.6634, 0.8362, 0.6268], ["Si", 0.4994, 0.0038, 0.627], ["Si", 0.6642, 0.3363, 0.6277], ["Si", 0.8267, 0.6661, 0.6291], ["Si", 0.8307, 0.1698, 0.6276], ["C", 0.166, 0.669, 0.6127], ["C", 0.3322, 0.001, 0.6128], ["C", 0.166, 0.1694, 0.6135], ["C", 0.3307, 0.5018, 0.613], ["C", 0.4976, 0.8363, 0.6126], ["C", 0.4973, 0.3348, 0.6137], ["C", 0.6633, 0.6684, 0.6134], ["C", 0.8309, 0.0026, 0.6132], ["C", 0.6653, 0.1703, 0.6133], ["C", 0.8319, 0.5022, 0.6139], ["C", 0.9971, 0.8348, 0.6153], ["C", 0.9992, 0.3361, 0.6141], ["Si", 0.1666, 0.667, 0.5698], ["Si", 0.3331, 0.9999, 0.5698], ["Si", 0.1666, 0.1672, 0.5702], ["Si", 0.3327, 0.5, 0.5698], ["Si", 0.4993, 0.8338, 0.5696], ["Si", 0.4995, 0.3334, 0.5701], ["Si", 0.6661, 0.6669, 0.5701], ["Si", 0.8329, 0.0004, 0.57], ["Si", 0.6665, 0.1673, 0.5699], ["Si", 0.8331, 0.5003, 0.5704], ["Si", 0.9992, 0.8333, 0.5708], ["Si", 0.9999, 0.3338, 0.5703], ["C", 0.1667, 0.5, 0.5556], ["C", 0.3333, 0.8333, 0.5556], ["C", 0.1667, 1.0, 0.5556], ["C", 0.3333, 0.3333, 0.5556], ["C", 0.5, 0.6667, 0.5556], ["C", 0.5, 0.1667, 0.5556], ["C", 0.6667, 0.5, 0.5556], ["C", 0.8333, 0.8333, 0.5556], ["C", 0.6667, 1.0, 0.5556], ["C", 0.8333, 0.3333, 0.5556], ["C", 0.0, 0.6667, 0.5556], ["C", 0.0, 0.1667, 0.5556], ["Si", 0.1667, 0.5, 0.5122], ["Si", 0.3333, 0.8333, 0.5122], ["Si", 0.1667, 1.0, 0.5122], ["Si", 0.3333, 0.3333, 0.5122], ["Si", 0.5, 0.6667, 0.5122], ["Si", 0.5, 0.1667, 0.5122], ["Si", 0.6667, 0.5, 0.5122], ["Si", 0.8333, 0.8333, 0.5122], ["Si", 0.6667, 1.0, 0.5122], ["Si", 0.8333, 0.3333, 0.5122], ["Si", 0.0, 0.6667, 0.5122], ["Si", 0.0, 0.1667, 0.5122], ["C", 0.1667, 0.6667, 0.4978], ["C", 0.3333, 0.0, 0.4978], ["C", 0.1667, 0.1667, 0.4978], ["C", 0.3333, 0.5, 0.4978], ["C", 0.5, 0.8333, 0.4978], ["C", 0.5, 0.3333, 0.4978], ["C", 0.6667, 0.6667, 0.4978], ["C", 0.8333, 0.0, 0.4978], ["C", 0.6667, 0.1667, 0.4978], ["C", 0.8333, 0.5, 0.4978], ["C", 0.0, 0.8333, 0.4978], ["C", 0.0, 0.3333, 0.4978], ["Si", 0.1667, 0.6667, 0.4545], ["Si", 0.3333, 0.0, 0.4545], ["Si", 0.1667, 0.1667, 0.4545], ["Si", 0.3333, 0.5, 0.4545], ["Si", 0.5, 0.8333, 0.4545], ["Si", 0.5, 0.3333, 0.4545], ["Si", 0.6667, 0.6667, 0.4545], ["Si", 0.8333, 0.0, 0.4545], ["Si", 0.6667, 0.1667, 0.4545], ["Si", 0.8333, 0.5, 0.4545], ["Si", 0.0, 0.8333, 0.4545], ["Si", 0.0, 0.3333, 0.4545], ["C", 1.0, 0.5, 0.4403], ["C", 0.1667, 0.8333, 0.4403], ["C", 0.0, 0.0, 0.4403], ["C", 0.1667, 0.3333, 0.4403], ["C", 0.3333, 0.6667, 0.4403], ["C", 0.3333, 0.1667, 0.4403], ["C", 0.5, 0.5, 0.4403], ["C", 0.6667, 0.8333, 0.4403], ["C", 0.5, 1.0, 0.4403], ["C", 0.6667, 0.3333, 0.4403], ["C", 0.8333, 0.6667, 0.4403], ["C", 0.8333, 0.1667, 0.4403], ["Si", 1.0, 0.5, 0.3969], ["Si", 0.1667, 0.8333, 0.3969], ["Si", 0.0, 0.0, 0.3969], ["Si", 0.1667, 0.3333, 0.3969], ["Si", 0.3333, 0.6667, 0.3969], ["Si", 0.3333, 0.1667, 0.3969], ["Si", 0.5, 0.5, 0.3969], ["Si", 0.6667, 0.8333, 0.3969], ["Si", 0.5, 1.0, 0.3969], ["Si", 0.6667, 0.3333, 0.3969], ["Si", 0.8333, 0.6667, 0.3969], ["Si", 0.8333, 0.1667, 0.3969], ["C", 0.1667, 0.6667, 0.3825], ["C", 0.3333, 0.0, 0.3825], ["C", 0.1667, 0.1667, 0.3825], ["C", 0.3333, 0.5, 0.3825], ["C", 0.5, 0.8333, 0.3825], ["C", 0.5, 0.3333, 0.3825], ["C", 0.6667, 0.6667, 0.3825], ["C", 0.8333, 0.0, 0.3825], ["C", 0.6667, 0.1667, 0.3825], ["C", 0.8333, 0.5, 0.3825], ["C", 0.0, 0.8333, 0.3825], ["C", 0.0, 0.3333, 0.3825], ["H", 0.1667, 0.6667, 0.358], ["H", 0.3333, 0.0, 0.358], ["H", 0.1667, 0.1667, 0.358], ["H", 0.3333, 0.5, 0.358], ["H", 0.5, 0.8333, 0.358], ["H", 0.5, 0.3333, 0.358], ["H", 0.6667, 0.6667, 0.358], ["H", 0.8333, 0.0, 0.358], ["H", 0.6667, 0.1667, 0.358], ["H", 0.8333, 0.5, 0.358], ["H", 0.0, 0.8333, 0.358], ["H", 0.0, 0.3333, 0.358], ["Si", 0.0066, 0.5015, 0.9996], ["Si", 0.165, 0.8281, 0.9995], ["Si", 0.9988, 0.9986, 0.9988], ["Si", 0.1699, 0.3329, 0.0013], ["Si", 0.3366, 0.6697, 0.999], ["Si", 0.3341, 0.1603, 0.9988], ["Si", 0.4992, 0.4977, 0.0003], ["Si", 0.6686, 0.8276, 0.0022], ["Si", 0.5077, 0.9968, 0.9999], ["Si", 0.6673, 0.3268, 0.9993], ["Si", 0.8289, 0.6598, 0.998], ["Si", 0.8392, 0.1682, 0.0016], ["C", 0.1696, 0.666, 0.0146], ["C", 0.3363, 0.9955, 0.0131], ["C", 0.1685, 0.1636, 0.0134], ["C", 0.335, 0.5015, 0.0141], ["C", 0.5025, 0.8309, 0.0149], ["C", 0.5005, 0.3294, 0.0132], ["C", 0.6674, 0.6613, 0.0153], ["C", 0.8348, 0.999, 0.0146], ["C", 0.6698, 0.1647, 0.0149], ["C", 0.8353, 0.4966, 0.0126], ["C", 0.9977, 0.8303, 0.0125], ["C", 0.0039, 0.3345, 0.0152], ["Si", 0.1673, 0.6663, 0.0576], ["Si", 0.334, 0.999, 0.057], ["Si", 0.167, 0.1657, 0.0572], ["Si", 0.3337, 0.5009, 0.0575], ["Si", 0.4997, 0.8327, 0.0578], ["Si", 0.5001, 0.3324, 0.0571], ["Si", 0.6669, 0.6654, 0.0578], ["Si", 0.8337, 0.9999, 0.0578], ["Si", 0.667, 0.1663, 0.0578], ["Si", 0.8336, 0.4994, 0.0569], ["Si", 0.9989, 0.8326, 0.0567], ["Si", 0.0006, 0.334, 0.058], ["C", 0.1667, 0.5, 0.0719], ["C", 0.3333, 0.8333, 0.0719], ["C", 0.1667, 1.0, 0.0719], ["C", 0.3333, 0.3333, 0.0719], ["C", 0.5, 0.6667, 0.0719], ["C", 0.5, 0.1667, 0.0719], ["C", 0.6667, 0.5, 0.0719], ["C", 0.8333, 0.8333, 0.0719], ["C", 0.6667, 1.0, 0.0719], ["C", 0.8333, 0.3333, 0.0719], ["C", 0.0, 0.6667, 0.0719], ["C", 0.0, 0.1667, 0.0719], ["Si", 0.1667, 0.5, 0.1153], ["Si", 0.3333, 0.8333, 0.1153], ["Si", 0.1667, 1.0, 0.1153], ["Si", 0.3333, 0.3333, 0.1153], ["Si", 0.5, 0.6667, 0.1153], ["Si", 0.5, 0.1667, 0.1153], ["Si", 0.6667, 0.5, 0.1153], ["Si", 0.8333, 0.8333, 0.1153], ["Si", 0.6667, 1.0, 0.1153], ["Si", 0.8333, 0.3333, 0.1153], ["Si", 0.0, 0.6667, 0.1153], ["Si", 0.0, 0.1667, 0.1153], ["C", 0.1667, 0.6667, 0.1298], ["C", 0.3333, 0.0, 0.1298], ["C", 0.1667, 0.1667, 0.1298], ["C", 0.3333, 0.5, 0.1298], ["C", 0.5, 0.8333, 0.1298], ["C", 0.5, 0.3333, 0.1298], ["C", 0.6667, 0.6667, 0.1298], ["C", 0.8333, 0.0, 0.1298], ["C", 0.6667, 0.1667, 0.1298], ["C", 0.8333, 0.5, 0.1298], ["C", 0.0, 0.8333, 0.1298], ["C", 0.0, 0.3333, 0.1298], ["Si", 0.1667, 0.6667, 0.173], ["Si", 0.3333, 0.0, 0.173], ["Si", 0.1667, 0.1667, 0.173], ["Si", 0.3333, 0.5, 0.173], ["Si", 0.5, 0.8333, 0.173], ["Si", 0.5, 0.3333, 0.173], ["Si", 0.6667, 0.6667, 0.173], ["Si", 0.8333, 0.0, 0.173], ["Si", 0.6667, 0.1667, 0.173], ["Si", 0.8333, 0.5, 0.173], ["Si", 0.0, 0.8333, 0.173], ["Si", 0.0, 0.3333, 0.173], ["C", 1.0, 0.5, 0.1873], ["C", 0.1667, 0.8333, 0.1873], ["C", 0.0, 0.0, 0.1873], ["C", 0.1667, 0.3333, 0.1873], ["C", 0.3333, 0.6667, 0.1873], ["C", 0.3333, 0.1667, 0.1873], ["C", 0.5, 0.5, 0.1873], ["C", 0.6667, 0.8333, 0.1873], ["C", 0.5, 1.0, 0.1873], ["C", 0.6667, 0.3333, 0.1873], ["C", 0.8333, 0.6667, 0.1873], ["C", 0.8333, 0.1667, 0.1873], ["Si", 1.0, 0.5, 0.2306], ["Si", 0.1667, 0.8333, 0.2306], ["Si", 0.0, 0.0, 0.2306], ["Si", 0.1667, 0.3333, 0.2306], ["Si", 0.3333, 0.6667, 0.2306], ["Si", 0.3333, 0.1667, 0.2306], ["Si", 0.5, 0.5, 0.2306], ["Si", 0.6667, 0.8333, 0.2306], ["Si", 0.5, 1.0, 0.2306], ["Si", 0.6667, 0.3333, 0.2306], ["Si", 0.8333, 0.6667, 0.2306], ["Si", 0.8333, 0.1667, 0.2306], ["C", 0.1667, 0.6667, 0.2451], ["C", 0.3333, 0.0, 0.2451], ["C", 0.1667, 0.1667, 0.2451], ["C", 0.3333, 0.5, 0.2451], ["C", 0.5, 0.8333, 0.2451], ["C", 0.5, 0.3333, 0.2451], ["C", 0.6667, 0.6667, 0.2451], ["C", 0.8333, 0.0, 0.2451], ["C", 0.6667, 0.1667, 0.2451], ["C", 0.8333, 0.5, 0.2451], ["C", 0.0, 0.8333, 0.2451], ["C", 0.0, 0.3333, 0.2451], ["H", 0.1667, 0.6667, 0.2696], ["H", 0.3333, 0.0, 0.2696], ["H", 0.1667, 0.1667, 0.2696], ["H", 0.3333, 0.5, 0.2696], ["H", 0.5, 0.8333, 0.2696], ["H", 0.5, 0.3333, 0.2696], ["H", 0.6667, 0.6667, 0.2696], ["H", 0.8333, 0.0, 0.2696], ["H", 0.6667, 0.1667, 0.2696], ["H", 0.8333, 0.5, 0.2696], ["H", 0.0, 0.8333, 0.2696], ["H", 0.0, 0.3333, 0.2696], ["O", 0.8282, 0.1768, 0.6656], ["O", 0.0183, 0.9751, 0.8973], ["Ti", 0.1321, 0.3487, 0.8726], ["Ti", 0.6923, 0.2057, 0.8195], ["O", 0.3163, 0.4942, 0.7748], ["Ti", 0.7878, 0.0655, 0.7509], ["O", 0.1651, 0.3377, 0.964], ["O", 0.9869, 0.0049, 0.9612], ["O", 0.7027, 0.3044, 0.8562], ["O", 0.7316, 0.4983, 0.8931], ["O", 0.8549, 0.2255, 0.7221], ["Zr", 0.7462, 0.4964, 0.7659], ["O", 0.2683, 0.9237, 0.9116], ["O", 0.0152, 0.5262, 0.6653], ["O", 0.1993, 0.2408, 0.7979], ["O", 0.6204, 0.701, 0.9058], ["O", 0.7583, 0.9158, 0.7795], ["O", 0.325, 0.1466, 0.6649], ["O", 0.5402, 0.0001, 0.9621], ["Zr", 0.5965, 0.8995, 0.8099], ["O", 0.632, 0.0747, 0.7739], ["O", 0.0387, 0.6218, 0.8887], ["O", 0.1659, 0.4824, 0.9092], ["O", 0.9582, 0.1923, 0.7747], ["O", 0.2421, 0.5041, 0.8441], ["Ti", 0.3173, 0.4848, 0.6974], ["O", 0.7856, 0.1043, 0.8231], ["Ti", 0.1355, 0.6602, 0.6949], ["Ti", 0.8625, 0.4363, 0.8842], ["Zr", 0.3955, 0.4405, 0.8177], ["O", 0.4713, 0.7958, 0.7696], ["O", 0.0241, 0.9454, 0.7785], ["O", 0.7979, 0.648, 0.6661], ["Ti", 0.1481, 0.0853, 0.8672], ["O", 0.8551, 0.1875, 0.9637], ["O", 0.8919, 0.9953, 0.7252], ["O", 0.4745, 0.3236, 0.9143], ["Zr", 0.5212, 0.6363, 0.7567], ["Zr", 0.9909, 0.1673, 0.6946], ["O", 0.8503, 0.3255, 0.9164], ["O", 0.9956, 0.0278, 0.6651], ["O", 0.3308, 0.1398, 0.9613], ["Zr", 0.952, 0.0428, 0.8104], ["O", 0.5243, 0.6804, 0.816], ["Ti", 0.507, 0.8367, 0.6886], ["Ti", 0.9226, 0.0283, 0.9243], ["O", 0.7543, 0.3549, 0.7922], ["O", 0.5365, 0.525, 0.8566], ["Ti", 0.3832, 0.1217, 0.9228], ["O", 0.4759, 0.6887, 0.7135], ["Ti", 0.6934, 0.1682, 0.9382], ["O", 0.1821, 0.8348, 0.6652], ["O", 0.2643, 0.8935, 0.778], ["O", 0.4506, 0.4596, 0.7223], ["Zr", 0.4082, 0.9395, 0.8714], ["Zr", 0.6743, 0.2005, 0.6989], ["Ti", 0.1284, 0.5995, 0.8493], ["O", 0.3376, 0.6712, 0.6647], ["Zr", 0.098, 0.8178, 0.8045], ["O", 0.5143, 0.0384, 0.8284], ["Ti", 0.1587, 0.3138, 0.7653], ["O", 0.5491, 0.1114, 0.9079], ["O", 0.7024, 0.3911, 0.7237], ["O", 0.1556, 0.9795, 0.7173], ["O", 0.6665, 0.813, 0.9653], ["O", 0.0271, 0.6055, 0.8188], ["O", 0.7291, 0.6637, 0.7321], ["O", 0.0305, 0.5085, 0.9615], ["O", 0.5481, 0.8531, 0.8588], ["O", 0.4832, 0.4972, 0.6651], ["O", 0.1914, 0.5329, 0.7138], ["Ti", 0.0467, 0.362, 0.9386], ["O", 0.6622, 0.3009, 0.9614], ["O", 0.506, 0.0092, 0.6653], ["O", 0.1666, 0.2778, 0.7243], ["O", 0.016, 0.6881, 0.7175], ["O", 0.0317, 0.1615, 0.8512], ["O", 0.2766, 0.3012, 0.8698], ["O", 0.1519, 0.8066, 0.9628], ["O", 0.9835, 0.3948, 0.8591], ["O", 0.3762, 0.7755, 0.9035], ["O", 0.6477, 0.8401, 0.6641], ["O", 0.2425, 0.8064, 0.8451], ["O", 0.1707, 0.3416, 0.6662], ["Zr", 0.1875, 0.7093, 0.9282], ["Zr", 0.6453, 0.5135, 0.6956], ["O", 0.4677, 0.1156, 0.719], ["O", 0.6577, 0.3362, 0.6659], ["O", 0.7318, 0.0053, 0.9185], ["O", 0.4583, 0.2976, 0.8245], ["Zr", 0.5265, 0.3343, 0.8674], ["Ti", 0.6232, 0.7295, 0.8572], ["Ti", 0.2985, 0.0059, 0.693], ["O", 0.0901, 0.9652, 0.8344], ["O", 0.5763, 0.5078, 0.7823], ["O", 0.4956, 0.4982, 0.9631], ["O", 0.9268, 0.6853, 0.7738], ["Zr", 0.6396, 0.5423, 0.9305], ["O", 0.347, 0.1122, 0.8746], ["O", 0.7859, 0.8559, 0.8379], ["O", 0.0241, 0.2125, 0.9106], ["Zr", 0.9596, 0.839, 0.7377], ["Zr", 0.4313, 0.9477, 0.751], ["Zr", 0.5477, 0.8168, 0.9315], ["O", 0.3261, 0.8373, 0.7109], ["O", 0.6204, 0.9837, 0.7181], ["O", 0.8028, 0.6364, 0.9606], ["O", 0.3463, 0.6944, 0.9609]]}, "definitions": "The barrier for holes is the channel's valence edge less the insulator's, and that for electrons is the insulator's conduction edge less the channel's. By our own rule, the glass's valence edge passes over one filled level for every 20 anions, which in oxides usually puts it 0.2 to 0.7 eV under the highest, and with nitrogen can put it further. Its conduction edge passes over up to as many empty levels that are spread over fewer than ten atoms.", "notes_on_the_results": {"known_limit": "Against 12 measured cases on GaN and SiC, ten of this method's conduction edges were within about 0.8 eV, as often high as low. MgO's was about 3 eV too low, and that of an oxide of Al and Ti 1.5 eV too high. So a change in the barrier for electrons between insulators was no better than predicting none. "}, "run_times": ["r²SCAN and HSE06 on the channel's crystal (8 atoms): 8 s on 16 vCPUs (Intel Xeon).", "melt, quench and vibrations of the glass with PET-MAD, 6 runs (102 atoms): 2,194 to 2,391 s each on 4 vCPUs (AMD EPYC).", "r²SCAN relaxation of the glass in the DFT code, 6 runs (102 atoms): 197 to 499 s each on 16 vCPUs (AMD EPYC, Intel Xeon).", "levels of the glass in the DFT code, once with HSE06 and twice with dielectric-dependent PBE0, 6 runs (102 atoms): 235 to 351 s each on 16 vCPUs (AMD EPYC, Intel Xeon).", "melt and quench of the insulator on the channel with PET-MAD, 10 runs (276 atoms): 618 to 2,165 s each on 16 vCPUs (AMD EPYC, Intel Xeon).", "r²SCAN relaxation of the stack in the DFT code, 10 runs (372 atoms): 172 to 647 s each on 16 vCPUs (AMD EPYC, Intel Xeon)."]}